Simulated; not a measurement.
{"formula": "Zn2Si2As3P", "space_group": "C2", "property": "spin–orbit splittings at the band edges", "method": {"name": "r²SCAN with spin–orbit coupling", "program": "dft", "known_error": "In our tests on 11 semiconductors with no atom heavier than tellurium, r²SCAN's split-off energies were typically 5% under the measured ones (in Carrier and Wei, arXiv:cond-mat/0403409), while its gaps are usually too narrow, and its spin splittings have had only one test against measurement (Sakano et al., arXiv:1205.3005)."}, "notes": ["The bands, and so the gap, were made self-consistent with spin–orbit coupling, with no atom moved.", "The remaining notes are on the crystal's structure and ground state.", "The gap in r²SCAN is typically 20 to 30% too narrow, by our tests."], "structure": {"cell": {"a": 12.109, "b": 5.558, "c": 5.537, "beta": 116.83}, "sites": [["Zn", "4c", 0.1212, 0, 0.8622], ["Si", "4c", 0.1232, 0.514, 0.3786], ["As", "2a", 0, 0.2727, 0], ["As", "4c", 0.2499, 0.7599, 0.2612], ["P", "2b", 0, 0.7401, 0.5]], "relaxed_in": "r²SCAN", "starting_structure": "a calculated one from the Materials Project"}, "values": {"r²SCAN_gap_without_the_coupling_eV": 1.43, "r²SCAN_gap_with_the_coupling_eV": 1.38, "valence_top_at": "Γ", "conduction_bottom_at": "Γ", "valence_split_off_energy_eV": 0.23, "valence_spin_splitting_meV": 4, "valence_spin_splitting_coefficient_α_eV_Å": 0.22, "conduction_spin_splitting_meV": 0, "conduction_spin_splitting_coefficient_α_eV_Å": "under 0.05"}, "ground_state": {"method": "r²SCAN", "program": "dft", "energy_above_hull_meV_per_atom": 4, "magnetic_order": "none"}, "notes_on_the_results": {"notes": ["Without the coupling, the valence edge at Γ has three levels within 152 meV. With it, the second pair of levels there lies 108 meV lower than the first, and the third 308 meV lower. That fits one threefold level which the crystal field has split, with a split-off energy of 231 meV, though the levels' orbitals weren't examined.", "Without the coupling, the conduction edge isn't a threefold level that lies clear of the other bands, so it gets no split-off energy.", "Spins at the valence edge: the band's two branches lie 4.0 meV apart. The edge lies 0.009 Å⁻¹ from Γ, where time reversal makes them meet, and under 1 meV higher than the band there. Near Γ they part by 2αk, with a linear coefficient α of 0.22 eV Å roughly across [1 0 0] and next to nothing along it. The spins turn the opposite way to k as k goes round the point, in Dresselhaus's pattern. Their component along any one axis makes up at most 52% of their squared length, with each direction of k weighted by its splitting squared.", "Spins at the conduction edge: the band's two branches lie within 1 meV of each other. Near Γ they have no splitting that is linear in k, or one with a coefficient under 0.05 eV Å."]}, "run_times": {"this_property": ["r²SCAN+SOC single point with band energies (8 atoms, 60 k-points, with a search for the band edges): 55 s on 16 vCPUs (AMD EPYC)."]}}